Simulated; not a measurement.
{"material": "amorphous Sb₃₇Ge₃₁Se₃₂", "nominal_atomic_percent": {"Ge": 31.0, "Sb": 37.0, "Se": 32.0}, "how_its_cells_were_made": "A learned potential (a NEP) cooled 6 melts of about 100 atoms (starting temperature 1200 K) at 0.7 K/ps, under 0.3 GPa, and another, PET-MAD, annealed them. VASP, in r²SCAN+rVV10 without spin, then relaxed each glass's atoms and volume at 0 K. The melts were cooled under a load, which was chosen to bring six trial glasses near their measured densities. So fast a quench leaves more disorder than a real glass has, and the composition may really crystallise or unmix.", "cell": "Number 6 of 6. One cell's values scatter about the glass's.", "atoms_in_the_cell": {"Ge": 32, "Sb": 38, "Se": 33}, "structure": {"method": "A learned potential's quench, last relaxed in r²SCAN+rVV10 by our DFT code.", "cubic_cell_side_angstrom": 14.386, "positions_angstrom": {"Ge": [[7.33, 9.32, 9.35], [7.72, 5.98, 1.5], [6.3, 4.3, 6.68], [8.04, 11.17, 13.34], [3.77, 4.13, 10.96], [9.29, 12.63, 1.75], [8.08, 8.15, 2.67], [6.98, 2.19, 2.19], [7.49, 3.13, 10.25], [6.94, 13.4, 13.63], [6.17, 2.44, 8.29], [8.89, 4.27, 6.26], [2.39, 9.08, 0.09], [8.56, 0.83, 13.19], [9.27, 11.13, 11.2], [11.55, 11.92, 10.37], [11.78, 2.06, 6.32], [0.4, 0.65, 8.76], [14.27, 9.34, 11.85], [0.57, 0.13, 0.08], [5.97, 8.79, 1.15], [12.08, 6.47, 11.5], [5.25, 7.85, 11.28], [13.53, 6.83, 0.31], [7.04, 6.19, 11.99], [4.12, 0.0, 0.21], [10.47, 7.62, 3.56], [6.39, 6.39, 8.08], [12.85, 14.37, 7.38], [10.8, 2.03, 1.06], [9.16, 6.68, 5.51], [14.33, 5.54, 11.35]], "Sb": [[4.13, 8.98, 6.87], [3.34, 10.13, 9.45], [10.37, 4.52, 12.06], [3.24, 6.98, 12.98], [2.29, 1.92, 7.31], [3.74, 4.46, 5.74], [9.39, 8.48, 7.46], [11.32, 10.41, 6.51], [5.8, 11.83, 4.46], [11.52, 13.87, 4.33], [5.62, 0.25, 5.32], [3.07, 13.63, 6.36], [13.23, 9.98, 9.48], [0.42, 4.31, 9.06], [13.54, 12.27, 13.87], [2.07, 5.14, 2.19], [11.79, 5.74, 2.07], [1.5, 7.56, 10.81], [1.14, 11.37, 8.17], [3.7, 6.75, 4.0], [12.95, 5.72, 7.32], [1.21, 8.01, 4.9], [1.61, 11.12, 12.81], [14.23, 3.0, 5.5], [11.65, 7.55, 9.1], [1.56, 13.23, 10.33], [9.44, 12.53, 5.97], [0.26, 4.31, 13.73], [9.12, 6.52, 13.72], [3.43, 2.87, 3.33], [1.74, 1.67, 12.58], [10.16, 3.01, 4.28], [14.06, 5.42, 3.9], [12.1, 8.53, 13.19], [10.76, 3.75, 8.19], [4.13, 12.91, 8.97], [8.46, 5.58, 9.74], [1.13, 1.04, 3.8]], "Se": [[0.61, 8.34, 1.56], [6.09, 9.76, 13.28], [4.37, 6.11, 9.51], [13.5, 12.8, 5.68], [6.0, 10.88, 6.83], [3.51, 2.28, 0.03], [6.04, 3.79, 12.11], [12.9, 13.44, 11.61], [3.87, 9.73, 1.88], [12.1, 9.14, 4.37], [8.47, 2.82, 0.12], [4.08, 2.05, 9.48], [11.59, 12.19, 2.44], [6.05, 13.68, 1.46], [14.03, 1.63, 1.76], [13.54, 2.26, 10.02], [8.33, 11.31, 3.92], [7.76, 11.78, 9.54], [7.54, 4.42, 3.25], [6.99, 0.33, 7.52], [8.94, 1.32, 10.89], [2.52, 10.32, 5.36], [2.31, 13.29, 1.26], [7.08, 7.74, 4.85], [5.47, 6.44, 0.78], [10.92, 13.49, 8.62], [12.24, 3.15, 13.41], [4.87, 13.65, 12.45], [9.17, 8.75, 11.01], [9.48, 10.4, 0.6], [10.59, 14.34, 14.03], [8.71, 0.96, 3.61], [1.03, 7.42, 7.39]]}}, "density": {"method": "The volume that VASP's r²SCAN+rVV10 gave after the learned potential's quench.", "known_error": "It was about 4% under the measured density in 32 chalcogenide glasses and films.", "g_per_cm3": 5.33}, "thermal_conductivity": {"method": "Calculated by the harmonic theory of Allen and Feldman, in r²SCAN+rVV10 without spin, by our plane-wave PAW DFT code. That relaxed the cell's atoms again at its volume, to 0.003 eV/Å, and found its force constants by perturbation theory, at 300 eV and Γ. They were interpolated to 4×4×4 wavevectors. The long-ranged forces of the Born charges are left out in this cell, where the filled and empty levels at that k-point, which may be a defect's, lie within 0.5 eV, and the levels there are smeared by 0.05 eV. A mode's diffusivity sums its couplings to the others by the heat flux, and we gave that sum's delta function a Gaussian's standard deviation of 0.36 meV, which is four spacings of the lower half of the modes. The modes have Bose–Einstein statistics, and the structure is frozen at every temperature. Anharmonicity, the long free paths of sound waves, any electrons' heat and a film's interfaces are left out.", "known_error": "It usually reads low, and it failed its check on changes. For about 35 chalcogenide glasses and films at room temperature, it gave a median of about 0.75 of the measured value, and 0.6 to 1.15 for eight in ten. Most bulk selenides read about 0.7, as did Ge₂Sb₂Te₅, the best-measured film, while one laboratory's films and two Te-rich glasses mostly read high. It followed the changes among bulk Ge–Ga–Se glasses, but among like tellurides it did worse than assuming none. Other temperatures are unchecked, and many such glasses soften or crystallise below 600 K.", "at_300_k_w_per_m_k": 0.163, "along_x_y_and_z_at_300_k_w_per_m_k": [0.164, 0.158, 0.167], "by_temperature_w_per_m_k": {"100 K": 0.151, "150 K": 0.158, "200 K": 0.161, "250 K": 0.162, "300 K": 0.163, "400 K": 0.164, "500 K": 0.164, "600 K": 0.164}}, "run_times": ["r²SCAN+rVV10 relaxation, perturbation theory and Allen–Feldman sums in our DFT code (103 atoms): 1,035 s on 16 vCPUs (AMD EPYC)."]}